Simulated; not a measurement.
{"formula": "SnO2", "space_group": "Pbcn", "property": "point defect", "of": {"defect": "Co on Sn's site"}, "method": {"name": "HSE06 supercell at one k-point, with the atoms held where r²SCAN left them after a search in PBEsol, and corrected for its size", "program": "VASP 6.6.1, with our DFT code for the band gap and the permittivities, and pydefect 0.10.1 for the correction", "known_error": "Twelve levels of V to Ni in five semiconductors, none an oxide or halide, lay 0.2 eV too near the valence band on average and up to 0.75."}, "notes": ["Charges from +3 to −3 were calculated, in a supercell of 96 atoms whose images lie 11.1 Å apart. There, at one mean-value k-point, away from Γ, VASP relaxed 33 defect structures with PBEsol, and then, with r²SCAN, the best at each charge that the defect held. A relaxation stops, often at its first step in the second functional, once it is predicted to gain under 4 meV more in the first or 8 meV in the second, and that gain is counted. One that runs out of steps may have up to 50 meV left. The size correction (after Kumagai and Oba) uses a static permittivity of 11.4 to 12.0 by axis.", "The remaining notes are on the crystal's structure and ground state.", "The gap of an oxide of Zn, Cd, In or tetravalent Sn in r²SCAN is often half the real one."], "caution": "Some of these results are doubtful; see the notes after them.", "values": {"stable_charges": null, "transition_levels": null}, "structure": {"cell": {"a": 4.731, "b": 5.745, "c": 5.239}, "sites": [["Sn", "4c", 0, 0.1651, 0.25], ["O", "8d", 0.2298, 0.1077, 0.5789]], "relaxed_in": "r²SCAN", "starting_structure": "a calculated one from the Open Quantum Materials Database"}, "ground_state": {"method": "r²SCAN", "program": "our DFT code", "energy_above_hull_meV_per_atom": 17, "magnetic_order": "none"}, "notes_on_the_results": {"notes": ["VASP then ran HSE06 on eight of the defect's structures and on the perfect cell, with the atoms held. Those are the states that were stable in r²SCAN or might become so, with any other spin that lay lowest in PBEsol but that neither of the two could hold, and the hybrid hasn't tested any other charge. The valence-band top is the perfect cell's highest level, moved by r²SCAN's step from its k-point to the true top, and the gap of 3.1 eV is HSE06's by our DFT code. These values leave out spin–orbit coupling, which hardly changes the ground state's gap.", "Its levels in HSE06 aren't settled, since not every run finished soundly.", "Counting from the valence-band top, the study from r²SCAN's energies, in the same gap, has (+2/+1) at 0.78 eV; (+1/0) at 1.28 eV; (0/−1) at 2.24 eV.", "These further numbers aren't settled. By HSE06's own states, at 0, −1 and −2, (0/−1) lies 1.53 eV below the conduction-band bottom, and (−1/−2) lies 0.35 eV below the conduction-band bottom.", "The remaining notes are on the crystal's structure and ground state.", "The crystal lies 17 meV per atom above another structure of this formula, one from the Materials Project in space group P4_2/mnm."]}, "run_times": {"this_property": ["Our DFT code, r²SCAN single point (12 atoms, 72 k-points): 7 s on 4 vCPUs (Intel Xeon Platinum 8488C).", "Our DFT code, HSE06 single point with band energies (12 atoms, 64 k-points, bands at 2 k-points): 21 s on 16 vCPUs (Intel Xeon 6975P-C).", "Our DFT code, r²SCAN single point with band energies (12 atoms, 128 k-points, bands at 4 k-points): 5 s on 4 vCPUs (AMD EPYC).", "Our DFT code, r²SCAN DFPT Γ-point phonons, permittivity and Born charges with their ground state (12 atoms, 120 k-points, further k-points of its own for the field's response): 2.6 min on 4 vCPUs (Intel Xeon 6975P-C).", "pydefect, finite-size charge corrections, 44 runs: 2 to 4 s each on 4 vCPUs, summing to 95 s.", "Its runs, timed or not, include those on the perfect crystal, and the semilocal search for the defect's structures."]}}